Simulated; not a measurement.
{"formula": "PtTeS", "space_group": "C2/m", "property": "Bader charges", "method": {"name": "r²SCAN+rVV10, with Bader's analysis of the density", "program": "our DFT code", "known_error": "In our tests on over 100 crystals, our DFT code's and VASP's mean charges of an element differed by 0.01 e in the median, and by about 0.3 e at most, in perchlorates, where our DFT code's match a calculation with all the electrons."}, "notes": ["A Bader charge is not an oxidation state: in a salt it's usually smaller, and in an alloy it also counts how the atoms share the space.", "Our own script averages the atoms' charges, and gives any maximum of the density on a bond between two like atoms of a non-metal or metalloid to those atoms.", "Electrons between the atoms, as in an electride, count as an atom's unless the density has a maximum there.", "The values leave out spin–orbit coupling."], "structure": {"cell": {"a": 12.067, "b": 3.815, "c": 6.567, "beta": 120.87}, "sites": [["Pt", "4i", 0.2496, 0, 0.2639], ["Te", "4i", 0.1166, 0, 0.7922], ["S", "4i", 0.3671, 0, 0.6954]], "relaxed_in": "r²SCAN+rVV10", "starting_structure": "a calculated one from the Alexandria database"}, "values": {"mean_charges_e": {"Pt": -0.01, "Te": 0.42, "S": -0.41}, "mean_basin_volumes_Å3": {"Pt": 18.7, "Te": 25.5, "S": 20.7}}, "ground_state": {"method": "r²SCAN+rVV10", "program": "our DFT code", "energy_above_hull_meV_per_atom": 36, "magnetic_order": "none"}, "run_times": {"this_property": ["Our DFT code, r²SCAN+rVV10 single point with Bader charges (6 atoms, 735 k-points): 10 s on 16 vCPUs (AMD EPYC)."]}}